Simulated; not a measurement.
{"formula": "Sc2Hf4C3S3", "space_group": "C2/c", "property": "relaxed structure and formation energy", "method": {"name": "r²SCAN", "program": "dft", "known_error": "On compounds other than oxides and halides in our tests, it missed measured formation enthalpies by 0.06 eV per atom and volumes by 1.6% on average. Its competing phases and elements may have used any of our builds. Put on one zero, their energies agreed within 0.13 meV per atom in nine of ten, but about one magnetic run in fifty ended in another state."}, "notes": ["A learned potential took the relaxation's first steps, and DFT finished it. No distortion of lower symmetry was looked for, except any that an order of spins or orbitals brings, so the crystal may be unstable against one.", "The values with spin–orbit coupling rest on a further run, with no atom moved. All the others leave it out.", "The hull is built from a list of measured and predicted phases of these elements, in the same method. Most of those were relaxed by a learned potential and then loosely by DFT, which in a few left the potential's cell as it was.", "In our tests the cohesive energies of 22 transition metals missed by 0.4 eV per atom on average, and a compound carries its elements' errors in proportion.", "The states at the Fermi level are averaged over about 0.1 eV.", "A label such as Hf1 counts that element's sites, in the structure's order.", "Our list of phases has no other structure of this formula, so none was compared."], "values": {"formation_energy_eV_per_atom": -1.528, "energy_above_hull_meV_per_atom": 42, "cohesive_energy_eV_per_atom": 6.96, "band_gap_eV": 0.0, "states_at_fermi_level_per_eV_per_atom": 0.36, "unenhanced_sommerfeld_coefficient_mJ_per_K2_per_mol_of_atoms": 0.85, "density_g_per_cm3": 8.65, "volume_Å3_per_atom": 14.97, "magnetic_order": "none", "formation_energy_with_spin_orbit_eV_per_atom": -1.525, "band_gap_with_spin_orbit_eV": 0.0, "states_at_fermi_level_with_spin_orbit_per_eV_per_atom": 0.36, "dimensions_of_bonding": 3, "is_polar": false, "nearest_neighbours_Å": {"Hf–C": 2.28, "Sc–C": 2.33, "Sc–S": 2.62}, "neighbours": {"Sc": "3 C (1 at 2.33 and 2 at 2.34 Å), 3 S (1 at 2.62 and 2 at 2.65 Å), 8 Hf (2 at 3.11, 2 at 3.35 and 4 at 3.42 Å) and 2 Sc at 3.13 and 3.52 Å [ScC₃S₃ octahedron, angles 80 to 96°]", "Hf1 and Hf2": "3 C at 2.28 to 2.29 Å, 3 S at 2.65 to 2.67 Å, 6 Hf at 3.10 to 3.61 Å and 4 Sc at 3.11 to 3.42 Å [HfC₃S₃ octahedron, angles 79 to 97°]", "C1 and C2": "4 Hf at 2.28 to 2.29 Å and 2 Sc at 2.33 to 2.34 Å", "S1 and S2": "2 Sc at 2.62 to 2.65 Å and 4 Hf at 2.65 to 2.67 Å"}, "lowest_mixture_of_other_formulas": [{"formula": "Hf3C2S", "space_group": "P6_3/mmc", "share_of_atoms": 0.5, "formation_energy_eV_per_atom": -1.362, "structure_is_from": "OQMD"}, {"formula": "ScS", "space_group": "P6_3/mmc", "share_of_atoms": 0.333, "formation_energy_eV_per_atom": -2.123, "structure_is_by_analogy": true}, {"formula": "HfC", "space_group": "Fm-3m", "share_of_atoms": 0.167, "formation_energy_eV_per_atom": -1.086, "structure_is_from": "the Materials Project"}], "energy_above_that_mixture_meV_per_atom": 42}, "structure": {"cell": {"a": 10.183, "b": 5.884, "c": 12.463, "beta": 105.85}, "sites": [["Sc", "8f", 0.0465, 0.0814, 0.8967], ["Hf", "8f", 0.1164, 0.4119, 0.0994], ["Hf", "8f", 0.2191, 0.4192, 0.4006], ["C", "4c", 0.25, 0.25, 0], ["C", "8f", 0.0851, 0.2552, 0.5], ["S", "4e", 0, 0.5819, 0.25], ["S", "8f", 0.1675, 0.0842, 0.2504]], "relaxed_in": "r²SCAN", "before_relaxation": {"source": "a calculated one from the Open Quantum Materials Database", "space_group": "C2/c", "cell": {"a": 10.187, "b": 5.882, "c": 12.508, "beta": 105.78}, "sites": [["Sc", "8f", 0.047, 0.0818, 0.8969], ["Hf", "8f", 0.1164, 0.4126, 0.0997], ["Hf", "8f", 0.2187, 0.4186, 0.4003], ["C", "4c", 0.25, 0.25, 0], ["C", "8f", 0.0851, 0.2551, 0.5], ["S", "4e", 0, 0.5817, 0.25], ["S", "8f", 0.1674, 0.0835, 0.2503]]}}, "notes_on_the_results": {"notes": ["Through its 3 C and 3 S, Sc shares a face with 1 Sc, edges with 1 Sc and 8 Hf, and corners with 1 Sc (Sc–C–Sc 180°) and 8 Hf. Through its 3 C and 3 S, each Hf shares a face with 1 Hf, edges with 4 Sc and 5 Hf, and corners with 4 Sc and 5 Hf (Hf–C/S–Hf 136 to 180°).", "The formation energy is relative to hcp Sc (ferromagnetic in r²SCAN, unlike the real metal; the moments lower that metal by about 40 meV per Sc atom), hcp Hf, graphite and orthorhombic S₈.", "No lower state came from starting with parallel spins."]}, "run_times": {"relaxation_and_ground_state": ["The learned potential PET-MAD, first guess at the structure, which DFT may not use (24 atoms): 10 s on 4 vCPUs (AMD EPYC).", "r²SCAN single point, 5 runs (24 atoms): from 9 s (100 k-points, light settings) to 37 s (100 k-points, spin-polarised, light settings) on 16 vCPUs, summing to 1.8 min.", "r²SCAN relaxation (24 atoms, 120 k-points, 6 steps): 52 s on 16 vCPUs (Intel Xeon).", "r²SCAN single point with band energies (24 atoms, 144 k-points, bands at 202 k-points): 88 s on 16 vCPUs (Intel Xeon).", "r²SCAN single point with density of states (24 atoms, 50 k-points, 400-point k-mesh for the density of states): 21 s on 16 vCPUs (Intel Xeon).", "r²SCAN+SOC single point with density of states (24 atoms, 50 k-points, 400-point k-mesh for the density of states): 2.0 min on 16 vCPUs (Intel Xeon).", "Together these used 1.8 vCPU-hours."]}}